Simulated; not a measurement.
{"formula": "ScNi2Pt", "space_group": "P4/mmm", "property": "optical response and colour of a metal", "method": {"name": "r²SCAN", "program": "dft", "known_error": "In our tests on 21 metals, its reflectance near 633 nm missed the measured one by 4 percentage points in the median, but by 19 to 28 in copper, TiN and AuAl₂, and in an earlier test by 38 in VN."}, "notes": ["The spectrum is that of independent particles, without local fields or spin–orbit coupling. The free electrons' damping isn't calculated, but taken as 0.1 eV. The transitions between bands are smeared by 0.1 eV, and their lifetimes, which would smooth peaks and dips, are left out.", "A reflectance is a flat surface's at normal incidence, and the colour is that of its mirror reflection in daylight. They and ε are means over polarisations. The film is free-standing and has that mean ε, and the sunlight is AM1.5G. The sphere is far smaller than the wavelength, and a value for a range is a mean over photon energy.", "These are the figures of the magnetic order that is given, and can change much with that order. The plasma energy and colour can be far off if the moments are false.", "The lowest plasmon is taken as the first energy at which ε₁ rises through zero with an ε₂ under 2, or under 5 if that zero is sharp. The strongest peak of energy loss can lie far higher. Over 8 eV ε₁ often grazes zero, so the plasmon can be many eV wide, and another zero could have counted. Its energy hasn't been tested against measurement.", "The remaining notes are on the crystal's structure and ground state.", "r²SCAN can give a metal moments that are too large, or that the real one lacks, and can choose the wrong order."], "values": {"unscreened_plasma_energy_of_free_electrons_eV": 4.1, "least_unscreened_plasma_energy_over_polarisations_eV": 3.98, "polarisation_of_plasmon_and_onset": "none, as they are those of the mean ε", "lowest_plasmon_eV": 11.62, "interband_onset_eV": null, "reflectance_percent": {"450 nm": 60, "550 nm": 64, "633 nm": 63, "650 nm": 63}, "permittivity_at_633_nm": {"ε1": 6.1, "ε2": 43}, "interband_ε2": {"0.5 eV": 15, "0.75 eV": 21, "1 eV": 26, "1.25 eV": 23, "1.5 eV": 30, "2 eV": 42, "3 eV": 19, "5 eV": 7.1}, "colour_CIELAB": {"L*": 83, "a*": -1, "b*": 3, "C*": 3}, "sunlight_absorbed_by_an_opaque_piece_percent": 41, "daylight_through_a_10_nm_film_percent": 12, "width_of_hyperbolic_range_eV": 0.0, "absorption_of_a_small_sphere_in_water_um2_per_um3": {"400 to 700 nm": 9.8, "700 to 1350 nm": 2.9}, "mean_interband_ε2_from_800_to_2500_nm": 23}, "structure": {"cell": {"a": 3.801, "c": 3.769}, "sites": [["Sc", "1a", 0, 0, 0], ["Ni", "2e", 0, 0.5, 0.5], ["Pt", "1c", 0.5, 0.5, 0]], "relaxed_in": "r²SCAN", "starting_structure": "a calculated one from the Alexandria database"}, "ground_state": {"method": "r²SCAN", "program": "dft", "energy_above_hull_meV_per_atom": 0, "magnetic_order": "ferromagnetic"}, "notes_on_the_results": {"notes": ["The free electrons' plasma energy is 4.10 eV (4.0 across c and 4.3 along c). The mean ε₁ first rises through zero at 0.62 eV, but with an ε₂ of 26 that is too damped to count as a plasmon. The lowest zero that is sharp, or has little loss, is the plasmon at 11.62 eV.", "Up to 8 eV, the mean ε₂ of the transitions between bands has a local peak of 44 at 1.9 eV. It is already over 1 at 0.3 eV, the lowest energy that is looked at, so no onset is given. A clear window, in which it stays under 1 just above the plasmon, is looked for only where the plasmon lies under 5 eV.", "The absorption of a small sphere of it in water has no strong, clear peak between 0.5 and 5 eV, but rises to 74 μm² per μm³ by 5 eV. The sphere's plasmon needs ε₁ near −3.5 and a small ε₂.", "From 2.08 eV to 2.13 eV, ε₁ is negative for one polarisation and positive for another. But to count as hyperbolic it has to be larger in size than ε₂ in both, and no such range is 0.05 eV wide. Within that stretch it comes nearest at 2.11 eV, where ε is −0.84 + 38i across c and 0.81 + 37i along c."]}, "run_times": {"this_property": ["r²SCAN single point with independent-particle optics (4 atoms, 3,920 k-points, 1,960-point k-mesh for the optics, 71 bands, k·p interpolation between the k-points, spin-polarised): 97 s on 4 vCPUs (AMD EPYC)."]}}